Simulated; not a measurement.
{"formula": "BaAl2GeSi", "space_group": "P3m1", "property": "optical response and colour of a metal", "method": {"name": "r²SCAN", "program": "dft", "known_error": "In our tests on 21 metals, its reflectance near 633 nm missed the measured one by 4 percentage points in the median, but by 19 to 28 in copper, TiN and AuAl₂, and in an earlier test by 38 in VN."}, "notes": ["The spectrum is that of independent particles, without local fields or spin–orbit coupling. The free electrons' damping isn't calculated, but taken as 0.1 eV. The transitions between bands are smeared by 0.1 eV, and their lifetimes, which would smooth peaks and dips, are left out.", "A reflectance is a flat surface's at normal incidence, and the colour is that of its mirror reflection in daylight. They and ε are means over polarisations. The film is free-standing and has that mean ε, and the sunlight is AM1.5G. The sphere is far smaller than the wavelength, and a value for a range is a mean over photon energy. The dip is the lowest clear local minimum from 390 to 750 nm, and its place is only rough."], "caution": "Some of these results are doubtful; see the notes after them.", "values": {"unscreened_plasma_energy_of_free_electrons_eV": null, "polarisation_of_plasmon_and_onset": "none, as they are those of the mean ε", "lowest_plasmon_eV": null, "interband_onset_eV": null, "reflectance_percent": {"450 nm": 49, "550 nm": 41, "633 nm": 39, "650 nm": 39}, "permittivity_at_633_nm": {"ε1": 14, "ε2": 8.5}, "dip_in_reflectance": {"wavelength_nm": 700, "reflectance_percent": 39}, "interband_ε2": {"0.5 eV": 1.1, "0.75 eV": 0.9, "1 eV": 8.0, "1.25 eV": 13, "1.5 eV": 10, "2 eV": 8.5, "3 eV": 19, "5 eV": 9.3}, "colour_CIELAB": {"L*": 71, "a*": 0, "b*": -8, "C*": 8}, "sunlight_absorbed_by_an_opaque_piece_percent": 58, "daylight_through_a_10_nm_film_percent": 32, "width_of_hyperbolic_range_eV": 0.0, "absorption_of_a_small_sphere_in_water_um2_per_um3": {"400 to 700 nm": 6.9, "700 to 1350 nm": 3.0}, "mean_interband_ε2_from_800_to_2500_nm": 7.0}, "structure": {"cell": {"a": 4.261, "c": 7.805}, "sites": [["Ba", "1a", 0, 0, 0], ["Al", "1b", "1/3", "2/3", 0.3781], ["Al", "1c", "2/3", "1/3", 0.6183], ["Ge", "1b", "1/3", "2/3", 0.7153], ["Si", "1c", "2/3", "1/3", 0.2885]], "relaxed_in": "r²SCAN", "starting_structure": "a calculated one from the Open Quantum Materials Database"}, "ground_state": {"method": "r²SCAN", "program": "dft", "energy_above_hull_meV_per_atom": 23, "magnetic_order": "none"}, "notes_on_the_results": {"notes": ["In this method it is a semimetal, whose few free carriers depend on how the Fermi level is smeared. Their plasma energy comes out about 1.2 eV (1.4 across c and 0.7 along c), which is too rough to count as a value, and the plasmon gets none either.", "Up to 8 eV, the mean ε₂ of the transitions between bands has local peaks of 13 at 1.2 eV, 21 at 2.8 eV and 22 at 3.8 eV. It is already over 1 at 0.3 eV, the lowest energy that is looked at, so no onset is given. But it falls under 1 higher up. Counting only energies below 5 eV, it stays there longest from 0.54 eV, and that stretch ends at 0.77 eV.", "The absorption of a small sphere of it in water has no strong, clear peak between 0.5 and 5 eV, but rises to 46 μm² per μm³ by 5 eV. The sphere's plasmon needs ε₁ near −3.5 and a small ε₂.", "From 3.76 eV to 4.40 eV, ε₁ is negative for one polarisation and positive for another, and that is the widest of several such stretches. But to count as hyperbolic it has to be larger in size than ε₂ in both, and no such range is 0.05 eV wide. Within that stretch it comes nearest at 4.10 eV, where ε is −4.9 + 18i across c and 6.5 + 23i along c."]}, "run_times": {"this_property": ["r²SCAN single point with independent-particle optics (5 atoms, 576 k-points, 58 bands, k·p interpolation between the k-points): 48 s on 4 vCPUs (AMD EPYC)."]}}